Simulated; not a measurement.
{"material": "Hf0.5Zr0.5O2 with Ti on 6.25% of the cation sites, as a (001) film at +1% biaxial strain", "wanted": "its permittivity, stiffness and piezoelectric constants", "series": ["Hf0.5Zr0.5O2 with 2 X on cation sites, in a cell of 32 formula units, as a (001) film at +1% strain: the element X changes", "Hf0.5Zr0.5O2 with 2 Ti on cation sites, in a cell of 32 formula units, as a (001) film: the strain changes", "Fluorite oxides with 2 Ti on cation sites, in a cell of 32 formula units, as a (001) film at +1% strain: the host changes"], "method": "Plane-wave PAW DFT in our DFT code, at 0 K, in a neutral periodic cell of 32 formula units, Hf15Zr15Ti2O64, with a smooth cutoff centred at 570 eV (510 in HSE06). Structures were searched with the learned potential PET-MAD, and relaxed on the forces of r²SCAN+rVV10. The cations are in one fixed quasi-random arrangement. The search for the tetragonal phase leans against forms in which Hf and Zr lose their eighth bond, so such a form can lie lower. The film is a bulk cell with no surfaces, whose plane is held at this strain from the same composition's stress-free polar phase (positive is tensile). It can stretch and shear out of that plane. The other phases are clamped to that plane, each in the lowest of the orientations that fit it best. One that wasn't found may last in an orientation that fits less well. Values in r²SCAN, PBEsol and LDA are each relaxed again in that functional, on its own lattice. Gaps are between the last filled and the first empty level on four k-points that include Γ, after a search for lower electronic states, and HSE06's are on the r²SCAN+rVV10 structures. Optical permittivities and Born charges are by perturbation theory, on k-points that our DFT code refines. The ions' harmonic response, the stiffness and the Berry phases are by finite differences on the k-point (¼, ¼, ¼).", "definitions": "Permittivities are relative and at fixed strain, stiffnesses are at fixed field, and piezoelectric constants are the proper ones. All are those of one domain, with no part from moving walls, hopping defects or a change of phase. Axes 1, 2 and 3 are x, y and z, which lie along or near each cell's a, b and c. In the polar phase a is the long axis, and c points along the polarisation as counted from the fluorite structure. The tetragonal phase has a cell like the fluorite's, and its fourfold axis is that of its largest shift, which is usually a. d33f is along the normal of the film, with the plane across it clamped. A mean is a third of the trace. Stiffnesses are the slopes of the stress in the strained state, and C13 is that of σ3. The effective polar frequency is that at which one vibration with all the Born charges' strength would give the ions' part of the permittivity. The shifts are means along axis 3, for a field or a strain along it, and linearity is tested only there. Coordinations are Hoppe's effective ones.", "known_errors": ["Mean errors of r²SCAN+rVV10 against measurements at room temperature, with marks that were set beforehand: monoclinic and polar fluorites' static permittivity, 17% on 4 values (mark 25%); bulk yttria-stabilised zirconia's static permittivity, 21% on 4 values (mark 20%) and 44% on 1 change with doping, which misses; doped tetragonal and cubic films' static permittivity, 41% on 6 values (mark 25%), which misses; yttria-stabilised zirconia's optical permittivity, 9% on 1 value (mark 10%).", "For HfO2 and its alloys alone, the sizes were off by these amounts: static permittivity −31 to +145% (8 values).", "For ZrO2 and its alloys alone, the sizes were off by these amounts: static permittivity −11 to +27% (6 values); optical permittivity +9% (1 value).", "Laboratories differ by up to about half on these permittivities. Stiffnesses, piezoelectric constants, strained films and uncompensated vacancies weren't checked against measurements.", "Against denser k-meshes, in one or two doped cells, the semilocal permittivities, stiffnesses and e33 moved by 0.2% at most, and the shears' e by under 2%, but the one k-point splits tetragonal HfO2's two equal principal values by up to 6%.", "In 16 polar cells VASP, along our DFT code's patterns of shifts, differed on average by 2.9% in the ions' part of ε33, 3.7% in e33 and 0.6% in C33.", "In 3 doped hafnias, the standard deviation between two or three quasi-random arrangements was 0 to 2% in the monoclinic phase's mean static permittivity, 1 to 5% in the polar one's, 18 to 39% in the tetragonal one's and 7 to 43% in e33.", "In 5 doped zirconias, the standard deviation between two or three quasi-random arrangements was 0 to 1% in the monoclinic phase's mean static permittivity, 1 to 10% in the polar one's, 2 to 7% in the tetragonal one's and 3 to 32% in e33."], "doubts": ["Some of these results are doubtful; see the notes after them."], "phases": {"polar orthorhombic (Pca2₁)": {"mean_static_permittivity": {"r²SCAN+rVV10": 26.4, "r²SCAN": 27.1, "PBEsol": 28.1, "LDA": 26.1}, "static_permittivity_normal_to_the_film": {"r²SCAN+rVV10": 27.9, "r²SCAN": 28.8, "PBEsol": 28.8, "LDA": 26.2}, "static_permittivity_11_22_33": {"r²SCAN+rVV10": [22.1, 29.2, 27.9], "r²SCAN": [22.3, 30.3, 28.8], "PBEsol": [23.8, 31.5, 28.8], "LDA": [22.5, 29.5, 26.2]}, "mean_optical_permittivity": {"r²SCAN+rVV10": 5.0, "r²SCAN": 4.96, "PBEsol": 5.45, "LDA": 5.47}, "e33_C_per_m2": {"r²SCAN+rVV10": -2.2, "r²SCAN": -1.96, "PBEsol": -2.11, "LDA": -2.16}, "e31_C_per_m2": {"r²SCAN+rVV10": -3.27, "r²SCAN": -3.43, "PBEsol": -3.16, "LDA": -2.44}, "e32_C_per_m2": {"r²SCAN+rVV10": -2.29, "r²SCAN": -2.15, "PBEsol": -2.23, "LDA": -1.99}, "e15_C_per_m2": {"r²SCAN+rVV10": -0.6, "r²SCAN": -0.65, "PBEsol": -0.62, "LDA": -0.48}, "e24_C_per_m2": {"r²SCAN+rVV10": 0.55, "r²SCAN": 0.58, "PBEsol": 0.57, "LDA": 0.66}, "d33f_pm_per_V": {"r²SCAN+rVV10": -6.14, "r²SCAN": -5.36, "PBEsol": -6.17, "LDA": -6.01}, "C11_C22_C33_GPa": {"r²SCAN+rVV10": [266, 371, 362], "r²SCAN": [241, 373, 368], "PBEsol": [259, 355, 347], "LDA": [330, 384, 361]}, "C23_C13_C12_GPa": {"r²SCAN+rVV10": [106, 63, 82], "r²SCAN": [112, 60, 77], "PBEsol": [104, 66, 82], "LDA": [117, 93, 117]}, "C44_C55_C66_GPa": {"r²SCAN+rVV10": [85, 71, 115], "r²SCAN": [84, 63, 107], "PBEsol": [79, 66, 109], "LDA": [86, 82, 123]}, "gap_eV": {"r²SCAN+rVV10": 3.4, "r²SCAN": 3.44, "PBEsol": 3.01, "LDA": 3.02, "HSE06": 4.68}, "lattice_constants_A": {"r²SCAN+rVV10": [5.295, 5.069, 5.024], "r²SCAN": [5.318, 5.081, 5.042], "PBEsol": [5.286, 5.064, 5.016], "LDA": [5.237, 5.026, 4.967]}, "what_explains_them_in_r²SCAN+rVV10": {"angles_deg": [90.2, 90.0, 90.0], "volume_per_cation_site_A3": 33.72, "density_g_per_cm3": 7.95, "by_element": {"Ti": {"coordination": 5.5, "bond_A": 1.993, "bader_charge_e": 2.36, "mean_born_charge_e": 5.27, "shift_against_O_pm_per_MV_per_cm": 1.37, "shift_against_O_pm_per_percent_of_strain": -2.56}, "Hf": {"coordination": 6.7, "bond_A": 2.134, "bader_charge_e": 2.73, "mean_born_charge_e": 5.27, "shift_against_O_pm_per_MV_per_cm": 0.87, "shift_against_O_pm_per_percent_of_strain": -1.37}, "Zr": {"coordination": 6.7, "bond_A": 2.148, "bader_charge_e": 2.69, "mean_born_charge_e": 5.35, "shift_against_O_pm_per_MV_per_cm": 0.93, "shift_against_O_pm_per_percent_of_strain": -1.38}, "O": {"coordination": 3.3, "bond_A": 2.129, "bader_charge_e": -1.35, "mean_born_charge_e": -2.65}}, "mean_stress_in_the_plane_GPa": 4.0, "anions'_mean_polar_shift_A": 0.265, "effective_polar_frequency_per_cm": 288, "ions'_part_of_the_permittivity_33": {"linear": 22.9, "between fields of ±1 MV/cm": 22.9}, "with_the_ions_clamped": {"e33_C_per_m2": 0.63, "C33_GPa": 433}, "ions'_part_of_e33_C_per_m2": {"linear": -2.82, "between strains of ±0.5%": -2.82}}}, "tetragonal (P4₂/nmc)": {"orientation": "It has its fourfold axis in the film's plane.", "mean_static_permittivity": {"r²SCAN+rVV10": 33.0, "LDA": 33.4}, "static_permittivity_normal_to_the_film": {"r²SCAN+rVV10": 43.9, "LDA": 42.2}, "static_permittivity's_principal_values": {"r²SCAN+rVV10": [18.3, 36.4, 44.3], "LDA": [19.2, 37.1, 43.7]}, "mean_optical_permittivity": {"r²SCAN+rVV10": 4.91, "LDA": 5.37}, "gap_eV": {"r²SCAN+rVV10": 3.91, "LDA": 3.49, "HSE06": 5.21}, "lattice_constants_A": {"r²SCAN+rVV10": [5.295, 5.069, 5.055], "LDA": [5.237, 5.026, 5.0]}, "share_of_Hf_and_Zr_with_eight_bonds_of_those_that_vacancies_allow": {"r²SCAN+rVV10": 0.43, "LDA": 0.53}, "no_value": {"r²SCAN": "It relaxed to a structure nearer to the monoclinic phase. It ended 0.08 Å rms from the pure monoclinic phase, with 0 atoms over 0.7 Å from its sites, and 11% of the way to the tetragonal phase.", "PBEsol": "It relaxed to a structure nearer to the monoclinic phase. It ended 0.06 Å rms from the pure monoclinic phase, with 0 atoms over 0.7 Å from its sites, and 7% of the way to the tetragonal phase."}, "what_explains_them_in_r²SCAN+rVV10": {"angles_deg": [91.1, 86.1, 90.0], "volume_per_cation_site_A3": 33.84, "density_g_per_cm3": 7.922, "by_element": {"Ti": {"coordination": 4.5, "bond_A": 1.896, "bader_charge_e": 2.34, "mean_born_charge_e": 5.13, "shift_against_O_pm_per_MV_per_cm": 1.66}, "Hf": {"coordination": 6.1, "bond_A": 2.113, "bader_charge_e": 2.73, "mean_born_charge_e": 5.26, "shift_against_O_pm_per_MV_per_cm": 1.66}, "Zr": {"coordination": 6.4, "bond_A": 2.14, "bader_charge_e": 2.69, "mean_born_charge_e": 5.33, "shift_against_O_pm_per_MV_per_cm": 1.68}, "O": {"coordination": 3.1, "bond_A": 2.112, "bader_charge_e": -1.34, "mean_born_charge_e": -2.64}}, "mean_stress_in_the_plane_GPa": 1.5, "anions'_mean_tetragonal_shift_along_a_b_c_A": [0.34, 0.0, 0.01], "effective_polar_frequency_per_cm": 249, "ions'_part_of_the_permittivity_33": {"linear": 38.8, "between fields of ±1 MV/cm": 39.8}}}, "monoclinic (P2₁/c)": {"orientation": "It has its long axis (when stress-free) along the film's normal and its twofold axis in the film's plane.", "mean_static_permittivity": {"r²SCAN+rVV10": 20.6, "r²SCAN": 21.1, "PBEsol": 21.4, "LDA": 20.2}, "static_permittivity_normal_to_the_film": {"r²SCAN+rVV10": 16.6, "r²SCAN": 17.2, "PBEsol": 17.3, "LDA": 16.3}, "static_permittivity's_principal_values": {"r²SCAN+rVV10": [16.2, 22.5, 23.1], "r²SCAN": [16.7, 23.2, 23.4], "PBEsol": [16.9, 23.3, 24.1], "LDA": [15.9, 21.8, 23.0]}, "mean_optical_permittivity": {"r²SCAN+rVV10": 4.89, "r²SCAN": 4.85, "PBEsol": 5.29, "LDA": 5.3}, "gap_eV": {"r²SCAN+rVV10": 3.43, "r²SCAN": 3.4, "PBEsol": 3.04, "LDA": 3.06, "HSE06": 4.69}, "lattice_constants_A": {"r²SCAN+rVV10": [5.295, 5.069, 5.204], "r²SCAN": [5.318, 5.081, 5.237], "PBEsol": [5.286, 5.064, 5.215], "LDA": [5.237, 5.026, 5.163]}, "what_explains_them_in_r²SCAN+rVV10": {"angles_deg": [99.0, 90.0, 90.0], "volume_per_cation_site_A3": 34.49, "density_g_per_cm3": 7.772, "by_element": {"Ti": {"coordination": 5.8, "bond_A": 2.02, "bader_charge_e": 2.35, "mean_born_charge_e": 5.08, "shift_against_O_pm_per_MV_per_cm": 0.67}, "Hf": {"coordination": 6.8, "bond_A": 2.135, "bader_charge_e": 2.72, "mean_born_charge_e": 5.2, "shift_against_O_pm_per_MV_per_cm": 0.43}, "Zr": {"coordination": 6.7, "bond_A": 2.146, "bader_charge_e": 2.68, "mean_born_charge_e": 5.27, "shift_against_O_pm_per_MV_per_cm": 0.47}, "O": {"coordination": 3.4, "bond_A": 2.133, "bader_charge_e": -1.34, "mean_born_charge_e": -2.61}}, "mean_stress_in_the_plane_GPa": 3.9, "effective_polar_frequency_per_cm": 330, "ions'_part_of_the_permittivity_33": {"linear": 12.0, "between fields of ±1 MV/cm": 12.0}}}}, "changes": {"from": "Hf0.5Zr0.5O2 with Ti on 6.25% of the cation sites, as a (001) film at 0% biaxial strain", "the polar phase's static permittivity normal to the film": {"r²SCAN+rVV10": 1.3, "r²SCAN": 0.6, "PBEsol": 1.5, "LDA": 1.5, "methods_agree_on_the_sign": "yes"}, "the polar phase's e33, in C/m²": {"r²SCAN+rVV10": -0.39, "r²SCAN": -0.1, "PBEsol": -0.42, "LDA": -0.46, "methods_agree_on_the_sign": "yes"}, "the polar phase's d33 with its plane clamped, in pm/V": {"r²SCAN+rVV10": -1.37, "r²SCAN": -0.38, "PBEsol": -1.56, "LDA": -1.57, "methods_agree_on_the_sign": "yes"}, "the tetragonal phase's static permittivity normal to the film, with its fourfold axis in the film's plane": {"r²SCAN+rVV10": -35.1, "LDA": -24.2, "methods_agree_on_the_sign": "yes", "note": "In at least one method the other case's tetragonal cell is far from its pure phase."}, "the monoclinic phase's static permittivity normal to the film, with its long axis (when stress-free) along the film's normal and its twofold axis in the film's plane": {"r²SCAN+rVV10": 0.3, "r²SCAN": 0.5, "PBEsol": 0.4, "LDA": 0.4, "methods_agree_on_the_sign": "yes"}}, "r²SCAN+rVV10_structure_of_the_polar_phase": {"cell_A": [[10.591, 0.0, 0.0], [0.0, 10.138, 0.0], [-0.007, -0.041, 10.049]], "fractional_positions": {"Ti": "0.9761 0.0001 0.9955; 0.7731 0.4999 0.7420", "Hf": "0.9837 0.9907 0.5003; 0.0177 0.7606 0.2483; 0.9866 0.4927 0.4996; 0.0130 0.2580 0.7475; 0.7347 0.7584 0.4990; 0.7362 0.2618 0.5055; 0.5136 0.7533 0.7472; 0.5171 0.7557 0.2499; 0.4828 0.4894 0.0022; 0.4845 0.4923 0.5015; 0.5151 0.2592 0.7515; 0.2675 0.9887 0.2509; 0.2339 0.7584 0.0028; 0.2334 0.7582 0.5017; 0.2344 0.2534 0.9979", "Zr": "0.0141 0.7616 0.7541; 0.9824 0.4911 0.9972; 0.0151 0.2553 0.2503; 0.7642 0.9910 0.7503; 0.7675 0.9933 0.2471; 0.7372 0.7549 0.9987; 0.7670 0.4914 0.2527; 0.7326 0.2612 0.9975; 0.4865 0.9900 0.0000; 0.4858 0.9913 0.5016; 0.5170 0.2573 0.2535; 0.2638 0.9916 0.7540; 0.2635 0.4928 0.7508; 0.2646 0.4906 0.2498; 0.2356 0.2558 0.5003", "O": "0.8618 0.8567 0.8722; 0.8847 0.8557 0.6218; 0.8649 0.8550 0.3715; 0.8955 0.8637 0.1182; 0.9296 0.5906 0.8176; 0.8167 0.5892 0.5752; 0.9344 0.5921 0.3238; 0.8186 0.5918 0.0748; 0.8545 0.3647 0.8660; 0.8881 0.3587 0.6225; 0.8661 0.3552 0.3746; 0.8862 0.3531 0.1205; 0.9332 0.0918 0.8287; 0.8197 0.0933 0.5747; 0.9347 0.0892 0.3231; 0.8194 0.0885 0.0651; 0.6121 0.8826 0.8731; 0.6357 0.8916 0.6244; 0.6154 0.8913 0.3745; 0.6402 0.8879 0.1241; 0.6859 0.6427 0.8140; 0.5670 0.6606 0.5676; 0.6838 0.6580 0.3224; 0.5681 0.6560 0.0704; 0.6040 0.3835 0.8833; 0.6426 0.3979 0.6356; 0.6166 0.3927 0.3823; 0.6352 0.3934 0.1293; 0.6798 0.1547 0.8222; 0.5690 0.1620 0.5715; 0.6867 0.1594 0.3245; 0.5705 0.1542 0.0765; 0.3617 0.8546 0.8758; 0.3852 0.8544 0.6265; 0.3651 0.8538 0.3758; 0.3903 0.8558 0.1258; 0.4330 0.5895 0.8221; 0.3183 0.5915 0.5715; 0.4351 0.5885 0.3207; 0.3160 0.5899 0.0714; 0.3586 0.3564 0.8756; 0.3881 0.3575 0.6260; 0.3653 0.3571 0.3763; 0.3861 0.3532 0.1246; 0.4329 0.0911 0.8223; 0.3175 0.0889 0.5715; 0.4343 0.0892 0.3221; 0.3165 0.0883 0.0707; 0.1074 0.8980 0.8856; 0.1341 0.8928 0.6291; 0.1152 0.8931 0.3792; 0.1443 0.8834 0.1335; 0.1804 0.6604 0.8239; 0.0685 0.6580 0.5732; 0.1830 0.6579 0.3238; 0.0675 0.6544 0.0729; 0.1092 0.3897 0.8736; 0.1356 0.3918 0.6242; 0.1141 0.3919 0.3745; 0.1360 0.3833 0.1231; 0.1826 0.1614 0.8173; 0.0667 0.1570 0.5716; 0.1837 0.1573 0.3186; 0.0641 0.1420 0.0657"}}, "notes_on_the_results": {"doubts": ["In every method the tetragonal cell has distorted with the cell's own period, and only 43 to 53% of the Hf and Zr that could have eight bonds keep them. That can halve its permittivity."]}, "run_times": ["one phase's search with PET-MAD, and its r²SCAN+rVV10 relaxations in our DFT code, 3 runs (96 atoms): 216 to 412 s each on 4 vCPUs (AMD EPYC).", "one phase's search with PET-MAD, and its r²SCAN+rVV10 relaxations in our DFT code, 3 runs (96 atoms): 200 to 458 s each on 8 vCPUs (AMD EPYC).", "one phase's r²SCAN+rVV10 relaxations in our DFT code as a clamped film, with starts and steps from PET-MAD, 3 runs (96 atoms): 210 to 676 s each on 8 vCPUs (Intel Xeon).", "r²SCAN+rVV10 relaxations and responses to fields and strains, for 3 phases, in our DFT code (96 atoms): 5,291 s on 16 vCPUs (Intel Xeon 6975P-C).", "the phases relaxed again in r²SCAN, in our DFT code, with steps from PET-MAD (96 atoms): 995 s on 8 vCPUs (Intel Xeon).", "r²SCAN relaxations and responses to fields and strains, for 2 phases, in our DFT code (96 atoms): 2,054 s on 16 vCPUs (AMD EPYC).", "the phases relaxed again in PBEsol, in our DFT code, with steps from PET-MAD (96 atoms): 532 s on 8 vCPUs (Intel Xeon).", "PBEsol relaxations and responses to fields and strains, for 2 phases, in our DFT code (96 atoms): 1,551 s on 16 vCPUs (Intel Xeon 6975P-C).", "the phases relaxed again in LDA, in our DFT code, with steps from PET-MAD (96 atoms): 487 s on 8 vCPUs (Intel Xeon).", "LDA relaxations and responses to fields and strains, for 3 phases, in our DFT code (96 atoms): 1,906 s on 16 vCPUs (AMD EPYC).", "HSE06 single points in our DFT code, with a search for lower electronic states (96 atoms): 688 s on 16 vCPUs (AMD EPYC)."]}